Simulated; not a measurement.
{"material": "amorphous Ta₅₀Bi₃₀Ti₂₀ oxide", "nominal_atomic_percent": {"Bi": 9.68, "O": 67.74, "Ta": 16.13, "Ti": 6.45}, "how_its_cells_were_made": "The learned potential PET-MAD-S 1.6 cooled 6 melts of about 101 atoms (starting temperature 4400 to 4500 K) at 96 to 99 K/ps, with its pressure corrected to DFT's, to 45% of their starting temperature, and then to 300 K in a few ps. VASP, in r²SCAN+rVV10 without spin, then relaxed each glass's atoms and volume at 0 K. Springs kept the hot anions from pairing. So fast a quench leaves more disorder than a real glass has, and the composition may really crystallise or unmix.", "cell": "Number 1 of 6. One cell's values scatter about the glass's.", "atoms_in_the_cell": {"Bi": 10, "O": 67, "Ta": 16, "Ti": 6}, "structure": {"method": "A learned potential's quench, last relaxed in r²SCAN+rVV10 by our DFT code.", "cubic_cell_side_angstrom": 11.318, "positions_angstrom": {"Bi": [[8.48, 10.66, 9.14], [6.58, 1.93, 4.18], [6.45, 7.94, 7.03], [11.11, 1.75, 1.79], [10.1, 7.85, 7.42], [5.68, 8.87, 10.65], [3.19, 2.58, 5.1], [8.38, 10.14, 5.09], [3.09, 1.32, 11.02], [0.91, 1.9, 8.38]], "O": [[8.47, 9.47, 7.26], [8.87, 5.61, 5.07], [1.06, 7.31, 5.85], [10.07, 8.54, 5.18], [5.68, 1.63, 8.2], [7.29, 4.09, 10.74], [2.02, 8.35, 3.27], [2.64, 6.8, 7.76], [1.03, 8.23, 10.85], [7.55, 8.03, 5.11], [10.64, 6.83, 3.4], [4.0, 3.68, 6.94], [8.6, 4.21, 8.56], [2.52, 5.65, 10.46], [9.4, 2.1, 0.53], [8.34, 10.44, 0.53], [6.33, 7.07, 9.16], [4.65, 10.29, 0.65], [3.79, 10.08, 3.64], [4.66, 1.25, 3.74], [1.23, 1.87, 6.3], [5.53, 4.49, 1.71], [8.21, 6.47, 7.56], [2.54, 0.09, 1.93], [1.78, 4.59, 5.61], [6.3, 10.89, 6.0], [5.98, 10.29, 8.77], [10.63, 10.95, 8.75], [3.83, 8.0, 5.57], [1.63, 2.96, 11.22], [10.52, 2.71, 3.57], [0.05, 9.74, 2.98], [3.91, 1.02, 6.29], [9.52, 0.38, 2.42], [5.28, 3.58, 4.69], [5.74, 6.21, 5.95], [1.32, 4.12, 8.42], [7.53, 6.33, 2.69], [7.21, 2.45, 2.17], [4.67, 3.14, 10.52], [6.65, 11.27, 2.52], [11.06, 10.55, 0.31], [3.69, 9.9, 7.41], [11.24, 5.45, 0.36], [10.74, 5.57, 6.95], [8.71, 1.5, 8.85], [5.47, 8.24, 2.9], [1.3, 8.86, 8.37], [7.2, 1.59, 11.06], [5.48, 6.94, 0.46], [8.76, 6.29, 10.39], [4.84, 1.6, 1.26], [1.61, 9.83, 5.39], [10.06, 8.03, 0.99], [1.77, 11.23, 9.87], [10.59, 3.41, 9.97], [1.02, 0.79, 3.97], [10.04, 8.6, 9.62], [0.3, 6.34, 9.32], [5.91, 4.48, 8.35], [7.43, 3.68, 6.17], [3.03, 1.98, 8.85], [9.97, 0.36, 5.6], [10.12, 3.04, 6.34], [3.99, 6.26, 3.14], [8.71, 8.94, 2.99], [3.77, 8.32, 9.97]], "Ta": [[2.26, 7.32, 9.63], [1.83, 10.46, 3.41], [10.99, 1.76, 5.15], [5.73, 4.46, 6.38], [5.08, 11.27, 7.31], [5.98, 3.06, 0.63], [8.74, 7.09, 3.91], [0.42, 9.97, 9.93], [10.43, 7.0, 10.8], [9.8, 9.78, 1.67], [8.76, 2.84, 10.09], [4.76, 11.18, 2.3], [2.43, 8.7, 6.68], [0.92, 4.51, 10.35], [5.66, 6.42, 2.17], [9.12, 4.59, 6.7]], "Ti": [[7.96, 0.82, 1.28], [4.61, 2.97, 8.64], [1.32, 5.49, 6.94], [0.34, 8.0, 4.25], [7.37, 5.61, 9.32], [3.84, 7.98, 3.75]]}}, "density": {"method": "The volume that VASP's r²SCAN+rVV10 gave after the learned potential's quench.", "known_error": "It was 4% from the measured density (root mean square) in 45 oxide glasses and dense films.", "g_per_cm3": 7.27}, "thermal_conductivity": {"method": "Calculated by the harmonic theory of Allen and Feldman, in r²SCAN+rVV10 without spin, by our plane-wave PAW DFT code. That relaxed the cell's atoms again at its volume, to 0.003 eV/Å, and found its force constants by perturbation theory, at 500 eV and Γ. They were interpolated to 4×4×4 wavevectors, with the long-ranged forces of the Born charges. A mode's diffusivity sums its couplings to the others by the heat flux, and we gave that sum's delta function a Gaussian's standard deviation of 1 meV, which is four spacings of the lower half of the modes. The modes have Bose–Einstein statistics, and the structure is frozen at every temperature. Anharmonicity, the long free paths of sound waves, any electrons' heat and a film's interfaces are left out.", "known_error": "It usually reads low, and it failed its check on films. For about 55 bulk oxide glasses at room temperature, it gave a median 0.8 of the measured value, and 0.65 to 1.1 for eight in ten. About a quarter of those were measured as diffusivities, which we multiplied by our own heat capacities. For 19 oxide and nitride films the median was 0.8 too, but that range was 0.5 to 1.6, and it predicted the changes between one laboratory's films no better than assuming none. In–Zn and In–Ga–Zn oxides read 0.45 to 0.75, and no oxide of Hf or Zr could be checked. Other temperatures are nearly unchecked, and the cold values can be much lower still, as Si₃N₄'s was at 100 K.", "at_300_k_w_per_m_k": 0.639, "along_x_y_and_z_at_300_k_w_per_m_k": [0.603, 0.681, 0.633], "by_temperature_w_per_m_k": {"100 K": 0.328, "150 K": 0.445, "200 K": 0.531, "250 K": 0.593, "300 K": 0.639, "400 K": 0.697, "500 K": 0.73, "600 K": 0.75}}, "dielectric_response": {"method": "Perturbation theory in r²SCAN+rVV10 by our DFT code, on a shifted 2×2×2 mesh, with the ions' part from the harmonic modes at Γ. One soft mode can dominate that part in a cell.", "known_error": "These weren't themselves checked against measurements. In 356 oxide cells both constants were a median 2% above those of a method in VASP, whose static constant erred by about 25% against measured oxides. That one was 1.6 to 1.8 times too high for five of nine films with much La or Zr, and only 0.4 to 0.6 of the four highest measured constants, those of Nb₂O₅, SrTa₂O₆, LaLuO₃ and a bismuth borate.", "electronic_dielectric_constant": 4.63, "static_dielectric_constant": 24.7, "mean_born_charges_e": {"Bi": 4.45, "O": -2.57, "Ta": 6.22, "Ti": 4.73}}, "run_times": ["r²SCAN+rVV10 relaxation, perturbation theory with a field and Allen–Feldman sums in our DFT code (99 atoms): 695 s on 16 vCPUs (AMD EPYC)."]}